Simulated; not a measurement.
{"formula": "Sr3MgH8", "space_group": "P6_3mc", "property": "spin–orbit splittings at the band edges", "method": {"name": "r²SCAN with spin–orbit coupling", "program": "dft", "known_error": "In our tests on 11 semiconductors with no atom heavier than tellurium, r²SCAN's split-off energies were typically 5% under the measured ones (in Carrier and Wei, arXiv:cond-mat/0403409), while its gaps are usually too narrow, and its spin splittings have had only one test against measurement (Sakano et al., arXiv:1205.3005)."}, "notes": ["The bands, and so the gap, were made self-consistent with spin–orbit coupling, with no atom moved.", "Coordinates of k are in the reciprocal axes of the conventional cell.", "The remaining notes are on the crystal's structure and ground state.", "The gap in r²SCAN is typically 20 to 30% too narrow, by our tests."], "values": {"r²SCAN_gap_without_the_coupling_eV": 3.52, "r²SCAN_gap_with_the_coupling_eV": 3.52, "valence_top_at": "near k = (0, 0, 0.42)", "conduction_bottom_at": "H", "valence_spin_splitting_meV": 0, "conduction_spin_splitting_meV": 0}, "structure": {"cell": {"a": 7.749, "c": 5.892}, "sites": [["Sr", "6c", 0.1716, 0.8284, 0], ["Mg", "2b", "1/3", "2/3", 0.4972], ["H", "2a", 0, 0, 0.2841], ["H", "2b", "1/3", "2/3", 0.8429], ["H", "6c", 0.1821, 0.8179, 0.5849], ["H", "6c", 0.4537, 0.5463, 0.2771]], "relaxed_in": "r²SCAN", "starting_structure": "a calculated one from the Alexandria database"}, "ground_state": {"method": "r²SCAN", "program": "dft", "energy_above_hull_meV_per_atom": 28, "magnetic_order": "none"}, "notes_on_the_results": {"notes": ["Without the coupling, neither edge is a threefold level that lies clear of the other bands, so no split-off energy is given.", "Spins at the valence edge: the band's two branches lie within 1 meV of each other. The edge lies 0.089 Å⁻¹ from A, where time reversal makes them meet, and 33 meV higher than the band there. That is more than the splitting, so the edge has been moved by something else, and no linear coefficient describes it.", "Spins at the conduction edge: the band's two branches lie within 1 meV of each other. The edge is a valley away from the k-points at which time reversal makes them meet, so it has no linear coefficient."]}, "run_times": {"this_property": ["r²SCAN+SOC single point with band energies (24 atoms, 36 k-points, with a search for the band edges over many further k-points): 26 s on 16 vCPUs (Intel Xeon)."]}}